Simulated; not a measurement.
{"formula": "EuNiGe2", "space_group": "Cmcm", "property": "magnetic ordering temperature, exchange couplings and magnons", "method": {"name": "r²SCAN+U (U = 5.4 eV on Eu) linear response, with a classical Monte Carlo", "program": "The DFT code and UppASD 6.0.2", "known_error": "In our tests on seven compounds of Eu that r²SCAN makes ferromagnetic metals, its model ordered at 0.6 to 4.4 times the measured temperature, and found a lower order than ferromagnetism in the six that are really antiferromagnets."}, "notes": ["These values belong to the calculated collinear order, which may well not be the real one, and another order would have others.", "The spins are turned slightly, with all the electrons free to relax, and the energy is mapped on E = −Σ J e·e over pairs of unit vectors, so a positive J favours parallel spins.", "The response is on a k-mesh of 360 points, with 172 empty bands and a smearing of 0.1 eV.", "The model leaves out anisotropy, which can hold a collinear order against a small gain.", "The Curie–Weiss temperature is much rougher than an ordering temperature, and can have the wrong sign where couplings compete.", "A coupling's neighbours are the number of such pairs that an atom of its first site has, on average.", "The remaining notes are on the crystal's structure and ground state.", "r²SCAN puts Eu's filled 4f levels too high, which narrows the gap of a compound of divalent Eu or closes it, and its volume can be 5% too small. It also binds trivalent Eu too weakly, by about 0.6 eV for each Eu atom beyond its usual error, in our test against measurement.", "r²SCAN can choose the wrong magnetic order in a metal."], "caution": "Some of these results are doubtful; see the notes after them.", "values": {"neel_temperature_K": null, "mean_field_temperature_K": null, "curie_weiss_temperature_K": -46, "model_keeps_the_order": false, "magnon_bandwidth_meV": null, "mean_spins_with_what_they_induce_μB": {"Eu": 7.03}, "chief_couplings": [{"pair": "Eu–Eu", "distance_Å": 4.16, "neighbours": 2, "spins": "opposed", "J_meV": -2.22}, {"pair": "Eu–Eu", "distance_Å": 4.19, "neighbours": 2, "spins": "half opposed", "J_meV": -1.22}, {"pair": "Eu–Eu", "distance_Å": 4.28, "neighbours": 2, "spins": "opposed", "J_meV": -1.61}, {"pair": "Eu–Eu", "distance_Å": 5.97, "neighbours": 4, "spins": "parallel", "J_meV": -0.29}, {"pair": "Eu–Eu", "distance_Å": 5.99, "neighbours": 4, "spins": "half opposed", "J_meV": {"from": -0.41, "to": -0.31}}, {"pair": "Eu–Eu", "distance_Å": 7.23, "neighbours": 2, "spins": "half opposed", "J_meV": 0.46}, {"pair": "Eu–Eu", "distance_Å": 8.26, "neighbours": 4, "spins": "half opposed", "J_meV": -0.3}]}, "structure": {"cell": {"a": 4.279, "b": 16.82, "c": 4.162}, "sites": [["Eu", "4c", 0, 0.1082, 0.25], ["Ni", "4c", 0, 0.318, 0.25], ["Ge", "4c", 0, 0.4564, 0.25], ["Ge", "4c", 0, 0.75, 0.25]], "relaxed_in": "r²SCAN", "starting_structure": "a calculated one from the Materials Project"}, "ground_state": {"method": "r²SCAN", "program": "dft", "energy_above_hull_meV_per_atom": 0, "magnetic_order": "antiferromagnetic"}, "notes_on_the_results": {"notes": ["In this calculation it is a metal.", "All of one atom's couplings add up to: Eu +7.80 meV. In such a sum each counts as positive where it favours this order. The model fades them out between 7 and 14 Å, and each sum is of the faded ones, though the chief couplings are given whole. Pairs that the crystal's symmetry relates have different couplings in this order, which no Heisenberg model on a rigid lattice would give. The couplings are therefore averaged for all but the magnons, and then add up to: Eu +6.87 meV. In the model, parallel spins lie 9.3 meV per spin above this order, with the structure held.", "Cooled in UppASD, the model ends in a spiral or canted state, 0.01 meV per spin below this order. That gain is 0.3% of the cooled state's energy. In that state the Eu–Eu pairs at 4.19 Å that are parallel in this order have a mean cosine of −0.04, and the Eu–Eu pairs at 4.19 Å that are opposed in this order have a mean cosine of −0.08.", "In a classical Monte Carlo (UppASD) the cooled state orders at 8.1 K, against 27 K in mean field. Since that state isn't the collinear order that was calculated, neither of its temperatures is given as a value. Couplings from small turns may not hold so far from the calculated order, so they suggest only that turning some spins would lower it. In one direction its order has next to no stiffness, since its layers or chains are hardly coupled or since couplings cancel, and a lone layer or chain of such spins never quite orders. So the Monte Carlo's figure is only an estimate: the temperature at which the order spreads across the finite sample that was simulated, or across one of its layers. Whether and where the real crystal orders would depend on its anisotropy and on quantum fluctuations, which are left out."]}, "run_times": {"this_property": ["r²SCAN+U single point (16 atoms, 48 k-points, spin-polarised, light settings): 9 s on 16 vCPUs (AMD EPYC).", "r²SCAN+U single point with exchange couplings (16 atoms, 360 k-points, spin-polarised): 90 min on 32 vCPUs (AMD EPYC).", "UppASD, classical Heisenberg Monte Carlo temperature scan with the model's ground state and spin waves (4 spins and 320 couplings per cell, supercells of some thousands of spins): 3.5 min on 16 vCPUs (AMD EPYC).", "Together these used 49 vCPU-hours."]}}